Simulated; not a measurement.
{"fragment": "CCCCC", "formula": "C5", "face": "NiSi₂(111)", "about": "Part of a survey of atoms and small clusters of C, B, Si and P, some with N or O, which a precursor or co-reactant might leave in the thermal atomic layer deposition of NiSi2 on itself. The slab was cut from the crystal at rev-vdW-DF2's lattice (a = 5.437 Å), and is 10.9 Å thick, with its lowest 50% of atoms held and Si outermost. In rev-vdW-DF2 it had the lowest surface energy of 18 endings of 9 low-index faces that aren't polar, each in its smallest cell, at chemical potentials midway between those of the film's equilibria with its two neighbouring solids. In rev-vdW-DF2's tests of this slab with Cl, CO and an adatom, a finer k-mesh than the energies' moved an energy of adsorption by up to 0.02 eV (2.5%), a wider cell (where the site was the same) by 0.009 eV (1.1%), and more held layers by 0.01 eV (1.2%), where the percentages are of those energies' mean size.", "method": "Plane-wave PAW DFT. rev-vdW-DF2 made the structures and vibrations, from starts that learned potentials proposed, and r²SCAN+rVV10, optB88-vdW and RPBE are single points on those structures. optB88-vdW is close kin to rev-vdW-DF2, so their agreement shows little, and RPBE has no dispersion, so it binds large fragments too weakly. A star marks what is adsorbed. Each fragment is alone in its cell on a clean face, where a film that grows is crowded and rough. Energies are electronic, with no zero-point energy unless they say so. The slab is Ni36Si72, with its lowest 54 atoms held, in a cell of 1.15 nm² by 25 Å, with a dipole correction. Its k-mesh is 2×2 shifted for structures and 3×3 shifted for energies, which are extrapolated from a Gaussian smearing of 0.2 eV. Each energy had a search for lower electronic states. rev-vdW-DF2's also tested for a magnet, and the other methods have spin only where it found one. Free molecules and solids were relaxed in rev-vdW-DF2 too, in cells and meshes of their own, and each method has one cutoff for them and the slab. Atoms count as bonded within 1.22 times the sum of their covalent radii plus 0.1 Å, and hollows of different stacking aren't told apart. Wavenumbers are with the slab held still, so by the reduced mass the stretch of a bond to one of its atoms is too low, by up to about half where that atom is much the lighter.", "search": "The learned potential PET-MAD relaxed 112 starts, which were made by docking it at random sites. It then tried 96 changes to the lowest. Another learned potential relaxed 144 more starts. DFT relaxed 5 of the proposed structures.", "known_errors": ["Against 9 binding energies of H, O and small molecules on Ru, Rh and Ir, derived from measurements, the mean absolute error was 0.33 eV (29% of the mean size) in rev-vdW-DF2, 0.49 (43%) in r²SCAN+rVV10, 0.33 (29%) in optB88-vdW and 0.29 (25%) in RPBE. In rev-vdW-DF2, all of them were too strong. RPBE's error is mostly that of NH₃ and two alkanes, which it binds too weakly or not at all. In rev-vdW-DF2, 7 differences between them of over 0.2 eV (0.61 on average) were 25% off, and 100% had the right sign. So rev-vdW-DF2 missed our pass mark (0.2 eV and 25%, with differences under 50% off and 85% right in sign). Trends between faces are barely tested. No measured case had a halogen, a precursor or a large ligand, or was on Mo or a compound.", "No measured case had B, Si, P, a bare cluster or a C–C scission, and the error in an energy of formation grows with each atom.", "A random 75 early fragments were searched again, about three times as hard and from another seed. In rev-vdW-DF2 that found a state over 0.1 eV lower (3% of a mean formation energy) in 6 of them, by at most 0.8 eV. The larger ones among them had had about 50 to 65 starts on PET-MAD, where later ones have 112."], "first_starts_that_became_something_else_on_PET-MAD": {"cyclo[C(C)CCC]*": 1}, "formation_energy_eV": {"reaction": "5 CH4(g) → CCCCC* + 10 H2(g)", "rev-vdW-DF2": 10.78, "r²SCAN+rVV10": 11.77, "optB88-vdW": 10.57, "RPBE": 11.99, "range": "1.42 eV, 13% of their mean size (1.20 eV without RPBE)", "signs": "agree"}, "formation_energy_per_atom_eV": {"rev-vdW-DF2": 2.16, "r²SCAN+rVV10": 2.35, "optB88-vdW": 2.11, "RPBE": 2.4}, "in_rev-vdW-DF2": {"bonded": "C to 1 Ni and 1 Si; C to 1 Si (×2)", "bonds_to_the_slab_Å": {"C1–Si(s)": [1.8], "C1–Ni(s)": [2.24], "C3–Si(s)": [1.95], "C5–Si(s)": [1.82]}, "own_bonds_Å": {"C1–C2": 1.27, "C2–C3": 1.37, "C3–C4": 1.37, "C4–C5": 1.26}, "bader_charge_e": -2.43, "bader_charges_e": {"C1": -0.77, "C2": -0.28, "C3": -0.45, "C4": -0.29, "C5": -0.64}, "work_function_eV": {"clean": 4.74, "with_it": 5.16}, "d_band_centre_of_the_bonded_atoms_when_clean_eV": -2.67, "largest_move_of_a_slab_atom_Å": 0.19, "poses_and_their_eV_above_it_on_the_structures_mesh": [["C to 1 Ni and 1 Si; C to 1 Si (×2)", 0.0], ["C to 1 Ni and 2 Si; C to 1 Si (×3)", 0.11], ["C to 1 Ni and 2 Si (×2); C to 1 Si; C to 1 Ni and 1 Si (×2)", 0.15], ["C to 1 Ni and 1 Si (×2); C to 1 Si", 0.2], ["C to 1 Ni and 1 Si; C to 1 Si; C to 1 Ni and 2 Si (×2)", 0.25]], "structure_Å": "C1 0.00 0.00 1.31; C2 1.16 0.22 1.76; C3 2.53 0.27 1.82; C4 3.37 1.33 2.03; C5 4.24 2.21 1.78; Ni(s) 0.79 0.61 -0.69; Si(s) -1.22 -0.56 0.10; Si(s) 2.90 -0.52 0.07; Si(s) 4.66 2.78 0.11"}, "run_times": ["a search for a fragment's poses with the learned potential PET-MAD (113 atoms): 886 s on 16 vCPUs (Intel Xeon).", "relaxations with a learned potential, and not DFT (113 atoms): 9 s on one shared H100.", "rev-vdW-DF2 relaxation of a slab, 6 runs (108 to 113 atoms): 33 to 247 s each on 16 vCPUs (AMD EPYC, Intel Xeon).", "rev-vdW-DF2 single point on a slab, with a search for lower electronic states, 3 runs (108 to 113 atoms): 17 to 329 s each on 16 vCPUs (AMD EPYC).", "r²SCAN+rVV10 single point on a slab, with a search for lower electronic states, 2 runs (108 to 113 atoms): 141 to 339 s each on 16 vCPUs (AMD EPYC, Intel Xeon).", "optB88-vdW single point on a slab, with a search for lower electronic states, 2 runs (108 to 113 atoms): 29 to 43 s each on 16 vCPUs (AMD EPYC).", "RPBE single point on a slab, with a search for lower electronic states, 2 runs (108 to 113 atoms): 36 to 45 s each on 16 vCPUs (AMD EPYC).", "rev-vdW-DF2 force constants of an adsorbate by finite differences in the DFT code (113 atoms): 1,565 s on 16 vCPUs (Intel Xeon)."]}